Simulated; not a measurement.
{"fragment": "CH3NCH", "formula": "C2H4N", "face": "Mo(110)", "about": "Part of a network of reactions for the thermal atomic layer deposition of Mo on itself. The slab was cut from the crystal at rev-vdW-DF2's lattice (a = 3.149 Å), and is 6.7 Å thick, with its lowest 50% of atoms held. In rev-vdW-DF2's tests of this slab with Cl, CO and an adatom, a finer k-mesh than the energies' moved an energy of adsorption by up to 0.03 eV (1.5%), a wider cell (where the site was the same) by 0.02 eV (0.8%), and more held layers by 0.02 eV (0.9%), where the percentages are of those energies' mean size. ", "method": "Plane-wave PAW DFT. rev-vdW-DF2 made the structures and vibrations, from starts that learned potentials proposed, and r²SCAN+rVV10, optB88-vdW and RPBE are single points on those structures. optB88-vdW is close kin to rev-vdW-DF2, so their agreement shows little, and RPBE has no dispersion, so it binds large fragments too weakly. A star marks what is adsorbed. Each fragment is alone in its cell on a clean face, where a film that grows is crowded and rough. Energies are electronic, with no zero-point energy unless they say so. The slab is Mo64, with its lowest 32 atoms held, in a cell of 1.12 nm² by 22.5 Å, with a dipole correction. Its k-mesh is 2×2 shifted for structures and 3×3 for energies, which are extrapolated from a Gaussian smearing of 0.2 eV. Each energy had a search for lower electronic states. rev-vdW-DF2's also tested for a magnet, and the other methods have spin only where it found one. Free molecules and solids were relaxed in rev-vdW-DF2 too, in cells and meshes of their own, and each method has one cutoff for them and the slab. Atoms count as bonded within 1.22 times the sum of their covalent radii plus 0.1 Å, and hollows of different stacking aren't told apart. Wavenumbers are with the slab held still, so by the reduced mass the stretch of a bond to one of its atoms is too low, by up to about half where that atom is much the lighter.", "search": "The learned potential PET-MAD relaxed 48 starts, which were made by docking it at random sites. It then tried 32 changes to the lowest. Another learned potential relaxed 96 more starts. DFT relaxed 2 of the proposed structures.", "known_errors": ["Against 9 binding energies of H, O and small molecules on Ru, Rh and Ir, derived from measurements, the mean absolute error was 0.33 eV (29% of the mean size) in rev-vdW-DF2, 0.49 (43%) in r²SCAN+rVV10, 0.33 (29%) in optB88-vdW and 0.29 (25%) in RPBE. In rev-vdW-DF2, all of them were too strong. RPBE's error is mostly that of NH₃ and two alkanes, which it binds too weakly or not at all. In rev-vdW-DF2, 7 differences between them of over 0.2 eV (0.61 on average) were 25% off, and 100% had the right sign. So rev-vdW-DF2 missed our pass mark (0.2 eV and 25%, with differences under 50% off and 85% right in sign). Trends between faces are barely tested. No measured case had a halogen, a precursor or a large ligand, or was on Mo or a compound.", "A random 75 early fragments were searched again, about three times as hard and from another seed. In rev-vdW-DF2 that found a state over 0.1 eV lower (3% of a mean formation energy) in 6 of them, by at most 0.8 eV. The larger ones among them had had about 50 to 65 starts on PET-MAD, where later ones have 112."], "formation_energy_eV": {"reaction": "2 CH4(g) + NH3(g) → CH3NCH* + 3.5 H2(g)", "rev-vdW-DF2": 0.5, "r²SCAN+rVV10": 0.63, "optB88-vdW": 0.52, "RPBE": 1.7, "range": "1.20 eV, 143% of their mean size (0.13 eV without RPBE)", "signs": "agree"}, "in_rev-vdW-DF2": {"bonded": "C to 3 Mo; N to 3 Mo", "bonds_to_the_slab_Å": {"C1–Mo(s)": [2.15, 2.31, 2.31], "N3–Mo(s)": [2.17, 2.33, 2.33]}, "own_bonds_Å": {"C1–H2": 1.1, "C1–N3": 1.41, "N3–C4": 1.48, "C4–H5": 1.1, "C4–H6": 1.1, "C4–H7": 1.1}, "bader_charge_e": -1.0, "bader_charges_e": {"C1": -0.25, "H2": 0.05, "N3": -1.18, "C4": 0.29, "H5": 0.02, "H6": 0.03, "H7": 0.03}, "work_function_eV": {"clean": 4.84, "with_it": 4.24}, "d_band_centre_of_the_bonded_atoms_when_clean_eV": -0.21, "largest_move_of_a_slab_atom_Å": 0.08, "wavenumbers_cm-1": "92 155 176 243 300 344 362 590 753 889 1072 1075 1127 1211 1384 1420 1424 2923 2926 3004 3005", "poses_and_their_eV_above_it_on_the_structures_mesh": [["C to 3 Mo; N to 3 Mo", 0.0], ["C to 3 Mo; N to 2 Mo", 0.37]], "structure_Å": "C1 0.00 0.00 1.54; H2 0.37 -0.26 2.55; N3 -1.15 0.81 1.58; C4 -1.65 1.16 2.92; H5 -2.55 1.79 2.83; H6 -0.88 1.73 3.47; H7 -1.92 0.25 3.47; Mo(s) -1.50 -0.93 0.06; Mo(s) 1.26 -0.89 0.04; Mo(s) 0.37 1.73 0.06; Mo(s) -2.40 1.70 0.04"}, "run_times": ["a search for a fragment's poses with the learned potential PET-MAD (71 atoms): 123 s on 16 vCPUs (AMD EPYC).", "relaxations with a learned potential, and not DFT (71 atoms): 14 s on one shared H100.", "rev-vdW-DF2 relaxation of a slab, 3 runs (64 to 71 atoms): 29 to 76 s each on 16 vCPUs (AMD EPYC).", "rev-vdW-DF2 single point on a slab, with a search for lower electronic states, 3 runs (64 to 71 atoms): 19 to 242 s each on 16 vCPUs (AMD EPYC).", "r²SCAN+rVV10 single point on a slab, with a search for lower electronic states, 2 runs (64 to 71 atoms): 120 to 123 s each on 16 vCPUs (AMD EPYC).", "optB88-vdW single point on a slab, with a search for lower electronic states, 2 runs (64 to 71 atoms): 37 to 51 s each on 16 vCPUs (AMD EPYC).", "RPBE single point on a slab, with a search for lower electronic states, 2 runs (64 to 71 atoms): 32 to 44 s each on 16 vCPUs (AMD EPYC).", "rev-vdW-DF2 force constants of an adsorbate by finite differences in the DFT code, 2 runs (71 atoms): 231 to 332 s each on 16 vCPUs (AMD EPYC)."]}